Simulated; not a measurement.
{"formula": "BaSr11Al4O16F4", "space_group": "P422", "property": "electronic permittivity and Born charges", "method": {"name": "HSE06 perturbation theory, with the ions held, on the structure from r²SCAN", "program": "dft", "known_error": "In our tests of HSE06 on 19 crystals without moments, the electronic permittivity was typically 2% from the measured one, and at worst 35% too low."}, "notes": ["The indices and the reflectance, at normal incidence, hold well below the gap and above the vibrations, and the polarisability is by Clausius and Mossotti's relation. A single permittivity is a mean over directions, and the single index and the reflectance follow from the mean electronic permittivity. The principal indices are listed lowest first, and the birefringence is their spread.", "Tensors have x along a and y in the plane of a and b, and a Born tensor is that of the atom at its site's listed position, with a row for each direction of the field. An element's sites are numbered in the structure's order.", "The structure's stability wasn't tested in HSE06.", "The remaining notes are on the crystal's structure and ground state.", "The gap in r²SCAN is typically 20 to 30% too narrow, by our tests."], "values": {"electronic_permittivity": 3.12, "refractive_index": 1.77, "principal_refractive_indices": [1.76, 1.77, 1.77], "birefringence": 0.009, "reflectance_below_the_gap": 0.077, "electronic_polarisability_Å3_per_formula_unit": 51.0, "electronic_permittivity_tensor": [[3.13, 0, 0], [0, 3.13, 0], [0, 0, 3.1]], "born_charges_e": [{"site": "Ba", "mean": 2.6, "tensor": [[2.76, 0, 0], [0, 2.76, 0], [0, 0, 2.28]]}, {"site": "Sr1", "mean": 2.51, "tensor": [[2.59, 0, 0], [0, 2.59, 0], [0, 0, 2.33]]}, {"site": "Sr2", "mean": 2.49, "tensor": [[2.64, 0, 0], [0, 2.64, 0], [0, 0, 2.21]]}, {"site": "Sr3", "mean": 2.49, "tensor": [[2.59, 0, 0], [0, 2.59, 0], [0, 0, 2.29]]}, {"site": "Sr4", "mean": 2.46, "tensor": [[2.41, -0.24, 0.01], [-0.25, 2.44, 0], [0, 0, 2.53]]}, {"site": "Al1", "mean": 2.42, "tensor": [[2.35, 0, 0], [0, 2.25, 0], [0, 0, 2.67]]}, {"site": "Al2", "mean": 2.42, "tensor": [[2.24, 0, 0], [0, 2.27, 0], [0, 0, 2.74]]}, {"site": "O1", "mean": -2.12, "tensor": [[-2.07, 0.19, -0.2], [0.19, -2.06, 0.19], [-0.17, 0.17, -2.21]]}, {"site": "O2", "mean": -2.13, "tensor": [[-2.05, 0.14, 0.22], [0.15, -2.16, -0.15], [0.19, -0.11, -2.19]]}, {"site": "F1", "mean": -1.37, "tensor": [[-1.42, 0.02, 0], [-0.02, -1.42, 0], [0, 0, -1.28]]}, {"site": "F2", "mean": -1.37, "tensor": [[-1.45, -0.02, 0], [0.02, -1.45, 0], [0, 0, -1.19]]}]}, "structure": {"cell": {"a": 6.794, "c": 11.163}, "sites": [["Ba", "1a", 0, 0, 0], ["Sr", "1b", 0, 0, 0.5], ["Sr", "1c", 0.5, 0.5, 0], ["Sr", "1d", 0.5, 0.5, 0.5], ["Sr", "8p", 0.1689, 0.3327, 0.2513], ["Al", "2e", 0.5, 0, 0], ["Al", "2f", 0.5, 0, 0.5], ["O", "8p", 0.1423, 0.3586, 0.6015], ["O", "8p", 0.1447, 0.3625, 0.8972], ["F", "2g", 0, 0, 0.2566], ["F", "2h", 0.5, 0.5, 0.2535]], "relaxed_in": "r²SCAN", "starting_structure": "a calculated one from the Materials Project"}, "ground_state": {"method": "r²SCAN", "program": "dft", "energy_above_hull_meV_per_atom": 1, "magnetic_order": "none"}, "run_times": {"this_property": ["HSE06 single point (36 atoms, 8 k-points): 25 s on 16 vCPUs (AMD EPYC).", "HSE06 DFPT permittivity and Born charges with their ground state (36 atoms, 8 k-points, further k-points of its own for the field's response): 75 s on 32 vCPUs (Intel Xeon).", "Together these used 47 vCPU-minutes."]}}